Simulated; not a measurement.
{"series": "CH3C(CH2)NCCHN*, on the clean faces of conductors", "what_changes": "the face", "about": "These values are gathered from the members' own records, and the series may have further members that aren't given here. A pair of members is compared in the methods that have both. The methods disagree on it if two put it in opposite orders, each by more than any stated margin, and it's otherwise too close to tell if one is within that margin. Signs are counted likewise. A percentage is null where the mean size is within the margin. Agreement between methods doesn't show that they're right.", "quantities": [{"quantity": "the energy of 5 CH4(g) + 2 NH3(g) → CH3C(CH2)NCCHN* + 10 H2(g), in eV", "methods_and_checks": ["Plane-wave PAW DFT. rev-vdW-DF2 made the structures and vibrations, from starts that learned potentials proposed, and r²SCAN+rVV10, optB88-vdW and RPBE are single points on those structures. optB88-vdW is close kin to rev-vdW-DF2, so their agreement shows little, and RPBE has no dispersion, so it binds large fragments too weakly. A star marks what is adsorbed. Each fragment is alone in its cell on a clean face, where a film that grows is crowded and rough. Energies are electronic, with no zero-point energy unless they say so. Against 9 binding energies of H, O and small molecules on Ru, Rh and Ir, derived from measurements, the mean absolute error was 0.33 eV (29% of the mean size) in rev-vdW-DF2, 0.49 (43%) in r²SCAN+rVV10, 0.33 (29%) in optB88-vdW and 0.29 (25%) in RPBE. In rev-vdW-DF2, all of them were too strong. RPBE's error is mostly that of NH₃ and two alkanes, which it binds too weakly or not at all. In rev-vdW-DF2, 7 differences between them of over 0.2 eV (0.61 on average) were 25% off, and 100% had the right sign. So rev-vdW-DF2 missed our pass mark (0.2 eV and 25%, with differences under 50% off and 85% right in sign). Trends between faces are barely tested. No measured case had a halogen, a precursor or a large ligand, or was on Mo or a compound."], "members": [{"member": "CoAl(110)", "rev-vdW-DF2": 5.09, "r²SCAN+rVV10": 5.65, "optB88-vdW": 5.12, "RPBE": 7.82}, {"member": "CoSi(100)", "rev-vdW-DF2": 5.62, "r²SCAN+rVV10": 6.27, "optB88-vdW": 5.62, "RPBE": 8.18}, {"member": "CoSi₂(110)", "rev-vdW-DF2": 5.45, "r²SCAN+rVV10": 6.0, "optB88-vdW": 5.42, "RPBE": 7.7}, {"member": "δ-Ni₂Si(100)", "rev-vdW-DF2": 5.98, "r²SCAN+rVV10": 6.73, "optB88-vdW": 5.86, "RPBE": 8.14}], "agreement": {"margin": 0.05, "all methods but RPBE": {"on_each_member's_sign": {"agree": 4, "disagree": 0}, "on_each_pair's_order": {"agree": 6, "disagree": 0}}, "all methods": {"on_each_member's_sign": {"agree": 4, "disagree": 0}, "on_each_pair's_order": {"agree": 4, "disagree": 1, "too_close_to_tell": 1}}, "r²SCAN+rVV10 against rev-vdW-DF2": {"on_each_member's_sign": {"agree": 4, "disagree": 0}, "on_each_pair's_order": {"agree": 6, "disagree": 0}, "mean_difference": 0.627, "mean_absolute_difference_as_percent_of_the_mean_size": 11.3, "mean_absolute_difference_in_changes_between_members_as_percent_of_their_mean_size": 24.3}, "optB88-vdW against rev-vdW-DF2": {"on_each_member's_sign": {"agree": 4, "disagree": 0}, "on_each_pair's_order": {"agree": 6, "disagree": 0}, "mean_difference": -0.03, "mean_absolute_difference_as_percent_of_the_mean_size": 0.8, "mean_absolute_difference_in_changes_between_members_as_percent_of_their_mean_size": 16.9}, "RPBE against rev-vdW-DF2": {"on_each_member's_sign": {"agree": 4, "disagree": 0}, "on_each_pair's_order": {"agree": 4, "disagree": 1, "too_close_to_tell": 1}, "mean_difference": 2.42, "mean_absolute_difference_as_percent_of_the_mean_size": 43.8, "mean_absolute_difference_in_changes_between_members_as_percent_of_their_mean_size": 71.1}}}]}